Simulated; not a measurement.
{"material": "amorphous Mg₀.₇Si₀.₃O₁.₃ on Si", "family": "amorphous insulators on silicon, germanium and other cubic channels", "design": {"channel": "Si", "host": "Mg", "guest": "Si", "share": 0.3, "nitrogen": 0}, "what": "one periodic stack of amorphous Mg₀.₇Si₀.₃O₁.₃ and Si(001), with two interfaces", "formula": "Mg42O94Si106", "method": "A stack is periodic, with two abrupt interfaces on Si(001), and has no native oxide, interlayer, hydrogen or fixed charge. The insulator has just enough extra anions to take the electrons of the faces' cut bonds. The insulator was melted and quenched between the faces by the learned potential PET-MAD, with every mass set to 25 u, under restraints that keep the channel whole, its back bonds free of anions, the anions apart and the film unpolarised. Then r²SCAN relaxed it for up to about eight steps at one k-point, with the channel's inner planes held, and lined up the two sides by the potentials at their atoms. The insulator's edges are medians over 6 cells of the glass alone, which PET-MAD quenched and r²SCAN relaxed. They are from PBE0 with 1/ε∞ of exact exchange, in one snapshot of PET-MAD's zero-point and 300 K vibrations. The channel's edges are HSE06's at r²SCAN's lattice, with the valence edge raised as spin–orbit coupling raises r²SCAN's. The code is our DFT code, but for the channel's lattice and spin–orbit shift and the glass's ε∞, which are VASP's.", "check_against_measurements": {"summary": "This method failed its check, against internal photoemission from one group on 12 channels and photoemission from seven groups on silicon. Between channels, a change in the insulator's conduction edge over the channel's valence edge was 0.68 eV off (root mean square), where 0.5 was allowed and predicting no change gives 0.70. A change of insulator was 0.69 eV off for electrons, against 0.64, and 0.87 for holes, against 0.92. Without silica, both were about twice as far off as predicting no change. Against internal photoemission, the conduction edges of insulators other than silica lay 0.5 eV too low on silicon, on average, and 0.5 eV too high on germanium. Barriers for holes were 0.7 eV too high on average, and Al₂O₃'s and HfO₂'s on silicon 0.9 to 2.3 eV too high. Nine of the alloy channels weren't compared, SiGe among them. The channel's gap, which the barrier for electrons subtracts, is unchecked, as are the density, the permittivity and the bonds.", "properties": {}}, "caveats": ["The potential feels no long-range field, and it sets where the ions near the interface end up, and so the interface's dipole. Melting eight pairs again in r²SCAN moved their mean barriers by up to 0.7 eV, and the standard errors leave that out.", "A stack has a gap if r²SCAN gives it over 0.3 eV at its one k-point. The others are averaged in, and the mean is unsound if they are the majority.", "By our own rule, a cell is partly crystallised if its cations' strongest Bragg peak is over half a perfect crystal's. Glassy ones have 0.15 to 0.4 of it, and some lie between.", "The hybrid's gaps of these glasses can miss those of real films by about 2 eV either way. Silica's is 9.9 eV against a measured 8.9 (Afanas'ev and Stesmans, 2000)."], "against_photoemission": "This very pair wasn't compared. In the check's MgO on Si, the insulator's conduction edge over the channel's valence edge is 0.80 eV below one group's measured value, and the barrier for holes is 0.31 eV above what follows from that group's gap of the insulator. This design may miss by another amount.", "this_stack": {"electron_barrier_ev": 1.268, "hole_barrier_ev": 4.641, "r2scan_gap_at_one_k_point_ev": 1.245}, "mean_of_all_stacks": {"electron_barrier_ev": 1.453, "hole_barrier_ev": 4.456, "percent_with_a_gap": 90.0}, "partly_crystallised": false, "strongest_bragg_peak_of_the_cations": 0.249, "mean_atom_of_the_channel_faces": {"bonds_to_insulator_anions": 2.0, "bonds_to_insulator_cations": 0.062, "bonds_along_the_face": 0.0, "share_with_under_four_bonds": 0.0}, "largest_force_left_ev_angstrom": 0.069, "quench_ps": 14.1, "structure_from_learned_potential": {"lattice_angstrom": [[10.88, 0.0, 0.0], [0.0, 10.88, 0.0], [0.0, 0.0, 32.688]], "sites_fractional": [["Si", 0.0302, 0.0132, 0.4108], ["Si", 0.2211, 0.2309, 0.4149], ["Si", 0.9676, 0.4863, 0.4137], ["Si", 0.2828, 0.7722, 0.4233], ["Si", 0.4695, 0.9977, 0.4189], ["Si", 0.78, 0.2564, 0.4208], ["Si", 0.5374, 0.5163, 0.4198], ["Si", 0.728, 0.7395, 0.4191], ["Si", 0.12, 0.38, 0.3751], ["Si", 0.3676, 0.1288, 0.3735], ["Si", 0.143, 0.8698, 0.3745], ["Si", 0.3859, 0.6261, 0.3797], ["Si", 0.6352, 0.3707, 0.3773], ["Si", 0.8797, 0.1222, 0.3745], ["Si", 0.6185, 0.8833, 0.3786], ["Si", 0.8665, 0.6328, 0.3743], ["Si", 0.0001, 0.2518, 0.3326], ["Si", 0.2517, 0.0003, 0.3312], ["Si", 0.0036, 0.7514, 0.3342], ["Si", 0.2541, 0.505, 0.3357], ["Si", 0.5028, 0.2522, 0.3344], ["Si", 0.7478, 1.0, 0.3346], ["Si", 0.501, 0.7526, 0.3346], ["Si", 0.7503, 0.4991, 0.3327], ["Si", 0.125, 0.125, 0.2912], ["Si", 0.375, 0.375, 0.2912], ["Si", 0.125, 0.625, 0.2912], ["Si", 0.375, 0.875, 0.2912], ["Si", 0.625, 0.125, 0.2912], ["Si", 0.875, 0.375, 0.2912], ["Si", 0.625, 0.625, 0.2912], ["Si", 0.875, 0.875, 0.2912], ["Si", 0.0, 0.0, 0.2496], ["Si", 0.25, 0.25, 0.2496], ["Si", 0.0, 0.5, 0.2496], ["Si", 0.25, 0.75, 0.2496], ["Si", 0.5, 0.0, 0.2496], ["Si", 0.75, 0.25, 0.2496], ["Si", 0.5, 0.5, 0.2496], ["Si", 0.75, 0.75, 0.2496], ["Si", 0.125, 0.375, 0.208], ["Si", 0.375, 0.125, 0.208], ["Si", 0.125, 0.875, 0.208], ["Si", 0.375, 0.625, 0.208], ["Si", 0.625, 0.375, 0.208], ["Si", 0.875, 0.125, 0.208], ["Si", 0.625, 0.875, 0.208], ["Si", 0.875, 0.625, 0.208], ["Si", 0.0, 0.25, 0.1664], ["Si", 0.25, 0.0, 0.1664], ["Si", 0.0, 0.75, 0.1664], ["Si", 0.25, 0.5, 0.1664], ["Si", 0.5, 0.25, 0.1664], ["Si", 0.75, 0.0, 0.1664], ["Si", 0.5, 0.75, 0.1664], ["Si", 0.75, 0.5, 0.1664], ["Si", 0.125, 0.125, 0.1248], ["Si", 0.375, 0.375, 0.1248], ["Si", 0.125, 0.625, 0.1248], ["Si", 0.375, 0.875, 0.1248], ["Si", 0.625, 0.125, 0.1248], ["Si", 0.875, 0.375, 0.1248], ["Si", 0.625, 0.625, 0.1248], ["Si", 0.875, 0.875, 0.1248], ["Si", 0.0004, 0.0002, 0.082], ["Si", 0.2536, 0.2491, 0.083], ["Si", 0.0049, 0.493, 0.0829], ["Si", 0.2573, 0.7484, 0.0819], ["Si", 0.5052, 0.9893, 0.0822], ["Si", 0.7586, 0.2477, 0.0821], ["Si", 0.5037, 0.4959, 0.0831], ["Si", 0.7516, 0.75, 0.0827], ["Si", 0.1365, 0.3758, 0.0393], ["Si", 0.3795, 0.1188, 0.0434], ["Si", 0.1307, 0.8781, 0.0413], ["Si", 0.3869, 0.6212, 0.04], ["Si", 0.6365, 0.3775, 0.0417], ["Si", 0.8834, 0.1263, 0.0372], ["Si", 0.6312, 0.8672, 0.0369], ["Si", 0.8781, 0.62, 0.0436], ["Si", 0.0338, 0.237, 0.9965], ["Si", 0.236, 0.0227, 0.9995], ["Si", 0.0266, 0.7227, 0.0062], ["Si", 0.2441, 0.5207, 0.9965], ["Si", 0.5278, 0.226, 0.0065], ["Si", 0.736, 0.0182, 0.9967], ["Si", 0.5271, 0.718, 0.9937], ["Si", 0.7446, 0.5184, 0.9977], ["O", 0.3805, 0.1629, 0.8068], ["Mg", 0.4004, 0.7352, 0.6585], ["Si", 0.6193, 0.7586, 0.5797], ["O", 0.1091, 0.1271, 0.8171], ["Mg", 0.6747, 0.0227, 0.9062], ["O", 0.0334, 0.593, 0.5902], ["O", 0.1091, 0.5575, 0.7149], ["Mg", 0.4572, 0.8088, 0.8677], ["O", 0.0512, 0.3432, 0.5981], ["Si", 0.5813, 0.9154, 0.6568], ["O", 0.4533, 0.7603, 0.9539], ["Mg", 0.9534, 0.4225, 0.9139], ["Si", 0.0248, 0.4579, 0.5685], ["Mg", 0.0673, 0.0199, 0.766], ["Si", 0.5193, 0.1476, 0.791], ["Mg", 0.1081, 0.7344, 0.6144], ["Mg", 0.4465, 0.2762, 0.474], ["O", 0.2338, 0.1788, 0.5434], ["O", 0.77, 0.8215, 0.8063], ["Mg", 0.108, 0.7392, 0.7032], ["O", 0.0549, 0.3027, 0.8708], ["O", 0.9726, 0.7797, 0.5114], ["Mg", 0.7824, 0.7288, 0.7087], ["O", 0.1615, 0.7934, 0.9166], ["O", 0.9069, 0.6913, 0.6636], ["Mg", 0.3117, 0.3342, 0.7888], ["Mg", 0.2676, 0.0448, 0.8306], ["O", 0.6244, 0.2113, 0.8192], ["O", 0.6143, 0.7066, 0.7324], ["Mg", 0.0852, 0.6544, 0.4922], ["O", 0.92, 0.4078, 0.7344], ["Si", 0.423, 0.2498, 0.7122], ["O", 0.8832, 0.9779, 0.7578], ["O", 0.7126, 0.8909, 0.6807], ["O", 0.6271, 0.123, 0.9918], ["O", 0.9822, 0.94, 0.4504], ["Mg", 0.2913, 0.5417, 0.714], ["Mg", 0.6458, 0.4178, 0.6586], ["O", 0.6197, 0.8843, 0.87], ["O", 0.0108, 0.8681, 0.8114], ["Mg", 0.3126, 0.6792, 0.9303], ["O", 0.2922, 0.5075, 0.9493], ["Mg", 0.7986, 0.3305, 0.5909], ["O", 0.382, 0.6419, 0.8768], ["O", 0.5158, 0.2886, 0.677], ["Si", 0.0175, 0.7314, 0.9183], ["Mg", 0.0403, 0.6914, 0.8387], ["O", 0.4648, 0.283, 0.966], ["Si", 0.5372, 0.5797, 0.7245], ["Si", 0.7981, 0.5048, 0.8382], ["Mg", 0.8033, 0.0443, 0.7102], ["Mg", 0.5284, 0.8448, 0.7563], ["O", 0.2286, 0.727, 0.6546], ["O", 0.8054, 0.4693, 0.9552], ["O", 0.4686, 0.8965, 0.6901], ["O", 0.962, 0.2307, 0.5042], ["O", 0.5669, 0.0108, 0.7788], ["O", 0.8102, 0.0598, 0.8598], ["O", 0.038, 0.1845, 0.7342], ["Mg", 0.8622, 0.8588, 0.6373], ["O", 0.0971, 0.4487, 0.5247], ["O", 0.7873, 0.2114, 0.7348], ["O", 0.5969, 0.0398, 0.629], ["Mg", 0.4808, 0.9588, 0.5067], ["O", 0.7742, 0.9774, 0.9519], ["O", 0.2698, 0.2765, 0.4593], ["O", 0.7248, 0.6017, 0.8683], ["O", 0.2216, 0.7179, 0.4631], ["Si", 0.8364, 0.15, 0.508], ["Mg", 0.148, 0.2141, 0.9154], ["O", 0.8196, 0.4531, 0.6411], ["Si", 0.2736, 0.7944, 0.782], ["Si", 0.9209, 0.2654, 0.7483], ["O", 0.0321, 0.5945, 0.9005], ["O", 0.415, 0.7859, 0.8016], ["Mg", 0.7939, 0.23, 0.8443], ["O", 0.5017, 0.4351, 0.4582], ["Mg", 0.2981, 0.9451, 0.7116], ["O", 0.6333, 0.6289, 0.4333], ["O", 0.2381, 0.9413, 0.7802], ["O", 0.7834, 0.8065, 0.46], ["O", 0.0167, 0.2954, 0.9513], ["O", 0.8395, 0.998, 0.5086], ["O", 0.4531, 0.5829, 0.6825], ["Mg", 0.0334, 0.5109, 0.7685], ["O", 0.9373, 0.8033, 0.8834], ["Si", 0.8948, 0.8449, 0.7803], ["O", 0.4374, 0.3219, 0.5329], ["O", 0.9978, 0.5408, 0.4582], ["O", 0.1192, 0.1251, 0.4275], ["O", 0.9219, 0.2655, 0.8005], ["O", 0.7628, 0.7632, 0.5953], ["Mg", 0.5566, 0.3763, 0.8384], ["O", 0.5734, 0.6228, 0.5685], ["O", 0.4325, 0.5505, 0.7588], ["O", 0.3072, 0.3441, 0.7226], ["O", 0.9248, 0.7393, 0.7466], ["Mg", 0.7594, 0.7734, 0.8655], ["O", 0.5183, 0.2484, 0.7522], ["O", 0.8138, 0.3915, 0.8724], ["O", 0.1327, 0.1242, 0.6496], ["O", 0.4979, 0.0775, 0.4605], ["Mg", 0.9242, 0.4135, 0.4951], ["O", 0.1164, 0.0331, 0.8972], ["Si", 0.4674, 0.2555, 0.9169], ["O", 0.7639, 0.1776, 0.5513], ["O", 0.3896, 0.4278, 0.8306], ["O", 0.4713, 0.0893, 0.5482], ["Mg", 0.3755, 0.6003, 0.8171], ["O", 0.3197, 0.9283, 0.8745], ["O", 0.3583, 0.228, 0.6051], ["Mg", 0.8515, 0.6052, 0.6082], ["Mg", 0.1822, 0.209, 0.7007], ["Mg", 0.5388, 0.4482, 0.561], ["Mg", 0.1437, 0.2734, 0.5042], ["Si", 0.0634, 0.2694, 0.8232], ["Mg", 0.6746, 0.4932, 0.915], ["Mg", 0.6916, 0.9774, 0.8229], ["O", 0.5473, 0.1431, 0.9024], ["Si", 0.8969, 0.875, 0.485], ["Mg", 0.9496, 0.509, 0.6826], ["O", 0.7542, 0.197, 0.467], ["O", 0.8759, 0.4535, 0.5538], ["Mg", 0.6829, 0.3517, 0.7544], ["Si", 0.3765, 0.2038, 0.5563], ["O", 0.2815, 0.7639, 0.7331], ["O", 0.8731, 0.3738, 0.4326], ["O", 0.5331, 0.3876, 0.8986], ["O", 0.3453, 0.1228, 0.7078], ["O", 0.619, 0.345, 0.6027], ["O", 0.5431, 0.8021, 0.6241], ["Mg", 0.3538, 0.4571, 0.8909], ["O", 0.115, 0.9431, 0.7019], ["O", 0.9247, 0.5594, 0.8181], ["O", 0.9612, 0.7602, 0.9626], ["O", 0.5923, 0.8719, 0.5472], ["O", 0.1378, 0.6305, 0.9907], ["Si", 0.2206, 0.9356, 0.9111], ["O", 0.1971, 0.6855, 0.8057], ["O", 0.1415, 0.1326, 0.9836], ["O", 0.0439, 0.8965, 0.6228], ["O", 0.9076, 0.0262, 0.6641], ["Si", 0.0536, 0.0002, 0.659], ["Mg", 0.1725, 0.2156, 0.6007], ["Mg", 0.9723, 0.9798, 0.8625], ["O", 0.6992, 0.4455, 0.806], ["Mg", 0.6424, 0.0437, 0.5674], ["O", 0.644, 0.4782, 0.7157], ["O", 0.6331, 0.6112, 0.9784], ["O", 0.323, 0.2673, 0.9027], ["Mg", 0.521, 0.2074, 0.6262], ["O", 0.2821, 0.9689, 0.955], ["O", 0.3851, 0.8821, 0.4394], ["O", 0.1355, 0.3704, 0.7952]]}, "structure_after_r2scan": {"lattice_angstrom": [[10.88, 0.0, 0.0], [0.0, 10.88, 0.0], [0.0, 0.0, 32.688]], "sites_fractional": [["Si", 0.0261, 0.0134, 0.4106], ["Si", 0.2152, 0.2309, 0.4143], ["Si", 0.9609, 0.4868, 0.4129], ["Si", 0.28, 0.7729, 0.4235], ["Si", 0.4664, 0.9992, 0.4179], ["Si", 0.773, 0.258, 0.4191], ["Si", 0.5357, 0.5138, 0.4206], ["Si", 0.7236, 0.7381, 0.4182], ["Si", 0.1155, 0.381, 0.3752], ["Si", 0.3633, 0.1297, 0.3732], ["Si", 0.1405, 0.8704, 0.375], ["Si", 0.3832, 0.6248, 0.3812], ["Si", 0.6302, 0.3706, 0.3768], ["Si", 0.8758, 0.1217, 0.3745], ["Si", 0.6152, 0.8832, 0.3785], ["Si", 0.8631, 0.6338, 0.3735], ["Si", 0.9982, 0.2507, 0.3325], ["Si", 0.2498, 0.9988, 0.331], ["Si", 0.003, 0.7511, 0.3339], ["Si", 0.2527, 0.5045, 0.3358], ["Si", 0.5008, 0.251, 0.3339], ["Si", 0.7461, 0.9983, 0.3341], ["Si", 0.4983, 0.7504, 0.3349], ["Si", 0.7485, 0.4977, 0.3323], ["Si", 0.125, 0.125, 0.2912], ["Si", 0.375, 0.375, 0.2912], ["Si", 0.125, 0.625, 0.2912], ["Si", 0.375, 0.875, 0.2912], ["Si", 0.625, 0.125, 0.2912], ["Si", 0.875, 0.375, 0.2912], ["Si", 0.625, 0.625, 0.2912], ["Si", 0.875, 0.875, 0.2912], ["Si", 0.0, 0.0, 0.2496], ["Si", 0.25, 0.25, 0.2496], ["Si", 0.0, 0.5, 0.2496], ["Si", 0.25, 0.75, 0.2496], ["Si", 0.5, 0.0, 0.2496], ["Si", 0.75, 0.25, 0.2496], ["Si", 0.5, 0.5, 0.2496], ["Si", 0.75, 0.75, 0.2496], ["Si", 0.125, 0.375, 0.208], ["Si", 0.375, 0.125, 0.208], ["Si", 0.125, 0.875, 0.208], ["Si", 0.375, 0.625, 0.208], ["Si", 0.625, 0.375, 0.208], ["Si", 0.875, 0.125, 0.208], ["Si", 0.625, 0.875, 0.208], ["Si", 0.875, 0.625, 0.208], ["Si", 0.0, 0.25, 0.1664], ["Si", 0.25, 0.0, 0.1664], ["Si", 0.0, 0.75, 0.1664], ["Si", 0.25, 0.5, 0.1664], ["Si", 0.5, 0.25, 0.1664], ["Si", 0.75, 0.0, 0.1664], ["Si", 0.5, 0.75, 0.1664], ["Si", 0.75, 0.5, 0.1664], ["Si", 0.125, 0.125, 0.1248], ["Si", 0.375, 0.375, 0.1248], ["Si", 0.125, 0.625, 0.1248], ["Si", 0.375, 0.875, 0.1248], ["Si", 0.625, 0.125, 0.1248], ["Si", 0.875, 0.375, 0.1248], ["Si", 0.625, 0.625, 0.1248], ["Si", 0.875, 0.875, 0.1248], ["Si", 0.9968, 0.0034, 0.082], ["Si", 0.2513, 0.2502, 0.0827], ["Si", 0.0019, 0.4955, 0.0829], ["Si", 0.2532, 0.7511, 0.082], ["Si", 0.5017, 0.9917, 0.0822], ["Si", 0.7555, 0.2494, 0.082], ["Si", 0.5006, 0.4983, 0.0833], ["Si", 0.7484, 0.752, 0.0826], ["Si", 0.1317, 0.3778, 0.0392], ["Si", 0.3739, 0.1183, 0.0424], ["Si", 0.1246, 0.8801, 0.041], ["Si", 0.3799, 0.6224, 0.0406], ["Si", 0.6304, 0.3784, 0.0418], ["Si", 0.877, 0.1269, 0.0365], ["Si", 0.6253, 0.8692, 0.0371], ["Si", 0.8718, 0.6201, 0.0433], ["Si", 0.026, 0.2408, 0.997], ["Si", 0.2268, 0.0248, 0.9984], ["Si", 0.018, 0.7258, 0.0061], ["Si", 0.2359, 0.5249, 0.9969], ["Si", 0.5211, 0.2283, 0.0063], ["Si", 0.7272, 0.0191, 0.9963], ["Si", 0.5178, 0.7208, 0.9952], ["Si", 0.7347, 0.5201, 0.9978], ["O", 0.3549, 0.1678, 0.8047], ["Mg", 0.3716, 0.7374, 0.6563], ["Si", 0.5934, 0.7563, 0.5782], ["O", 0.0839, 0.1279, 0.815], ["Mg", 0.6515, 0.0247, 0.9069], ["O", 0.0075, 0.5947, 0.5888], ["O", 0.0812, 0.5592, 0.7125], ["Mg", 0.4319, 0.8162, 0.8642], ["O", 0.0352, 0.3484, 0.5997], ["Si", 0.5535, 0.9166, 0.6546], ["O", 0.443, 0.7631, 0.9554], ["Mg", 0.9341, 0.4242, 0.9134], ["Si", 0.0048, 0.4575, 0.5682], ["Mg", 0.0389, 0.0195, 0.7639], ["Si", 0.4942, 0.1522, 0.7891], ["Mg", 0.0861, 0.7422, 0.607], ["Mg", 0.4404, 0.2732, 0.4725], ["O", 0.2074, 0.174, 0.5414], ["O", 0.7426, 0.8269, 0.8062], ["Mg", 0.0784, 0.7387, 0.6971], ["O", 0.0302, 0.3013, 0.8696], ["O", 0.9652, 0.7866, 0.5123], ["Mg", 0.7541, 0.7282, 0.7077], ["O", 0.1429, 0.7974, 0.9151], ["O", 0.8777, 0.6918, 0.6632], ["Mg", 0.286, 0.3408, 0.7879], ["Mg", 0.2429, 0.0456, 0.8263], ["O", 0.5993, 0.2129, 0.8181], ["O", 0.5852, 0.7099, 0.7311], ["Mg", 0.0735, 0.6626, 0.4895], ["O", 0.8915, 0.4096, 0.7336], ["Si", 0.396, 0.2538, 0.7108], ["O", 0.8565, 0.9776, 0.7557], ["O", 0.6834, 0.8923, 0.6791], ["O", 0.6224, 0.1286, 0.9906], ["O", 0.9774, 0.9388, 0.4499], ["Mg", 0.2635, 0.5473, 0.7132], ["Mg", 0.6177, 0.4215, 0.6562], ["O", 0.5938, 0.8896, 0.8696], ["O", 0.9839, 0.87, 0.8101], ["Mg", 0.3007, 0.6871, 0.931], ["O", 0.2824, 0.5136, 0.9494], ["Mg", 0.771, 0.3301, 0.5887], ["O", 0.3616, 0.6496, 0.8759], ["O", 0.4875, 0.2919, 0.675], ["Si", 0.9992, 0.735, 0.9175], ["Mg", 0.0152, 0.6943, 0.8374], ["O", 0.4545, 0.2878, 0.9667], ["Si", 0.5091, 0.5827, 0.723], ["Si", 0.7732, 0.5083, 0.8374], ["Mg", 0.7754, 0.0461, 0.7087], ["Mg", 0.5026, 0.8504, 0.7539], ["O", 0.2006, 0.7296, 0.6492], ["O", 0.7901, 0.4703, 0.9544], ["O", 0.4396, 0.8999, 0.6876], ["O", 0.9438, 0.2322, 0.5042], ["O", 0.5403, 0.0144, 0.7775], ["O", 0.7865, 0.0628, 0.8595], ["O", 0.0118, 0.1863, 0.7324], ["Mg", 0.8338, 0.8587, 0.6358], ["O", 0.0793, 0.446, 0.5249], ["O", 0.7611, 0.2131, 0.7334], ["O", 0.57, 0.0404, 0.6267], ["Mg", 0.4562, 0.95, 0.5022], ["O", 0.7569, 0.9741, 0.951], ["O", 0.2623, 0.2788, 0.4587], ["O", 0.7017, 0.6062, 0.8676], ["O", 0.2186, 0.7216, 0.4641], ["Si", 0.8181, 0.1513, 0.5064], ["Mg", 0.129, 0.2176, 0.9145], ["O", 0.7925, 0.4525, 0.6392], ["Si", 0.2468, 0.7936, 0.7783], ["Si", 0.8947, 0.2665, 0.7471], ["O", 0.0118, 0.5978, 0.8996], ["O", 0.3877, 0.7885, 0.7984], ["Mg", 0.769, 0.2326, 0.8442], ["O", 0.5043, 0.4339, 0.4604], ["Mg", 0.2687, 0.949, 0.7091], ["O", 0.6322, 0.6266, 0.4335], ["O", 0.211, 0.9408, 0.7764], ["O", 0.7793, 0.8038, 0.4593], ["O", 0.0047, 0.3005, 0.9518], ["O", 0.8263, 0.0001, 0.5062], ["O", 0.4237, 0.587, 0.6815], ["Mg", 0.0058, 0.5156, 0.7668], ["O", 0.9158, 0.8069, 0.8833], ["Si", 0.8664, 0.846, 0.7794], ["O", 0.4149, 0.3143, 0.5316], ["O", 0.9879, 0.5438, 0.4576], ["O", 0.1145, 0.1247, 0.4283], ["O", 0.8961, 0.2657, 0.7993], ["O", 0.7362, 0.7623, 0.5941], ["Mg", 0.5316, 0.3781, 0.838], ["O", 0.5481, 0.6192, 0.5683], ["O", 0.4065, 0.5513, 0.7579], ["O", 0.2809, 0.3486, 0.7214], ["O", 0.8932, 0.7376, 0.7467], ["Mg", 0.7349, 0.7789, 0.8657], ["O", 0.4941, 0.2524, 0.7503], ["O", 0.7904, 0.3952, 0.8716], ["O", 0.1058, 0.124, 0.6478], ["O", 0.4936, 0.0794, 0.4596], ["Mg", 0.9098, 0.4163, 0.4942], ["O", 0.092, 0.037, 0.8974], ["Si", 0.449, 0.2619, 0.9175], ["O", 0.7398, 0.1757, 0.549], ["O", 0.3645, 0.4317, 0.8306], ["O", 0.4417, 0.0794, 0.5449], ["Mg", 0.3518, 0.6042, 0.8164], ["O", 0.2941, 0.9347, 0.8717], ["O", 0.3334, 0.2199, 0.6028], ["Mg", 0.8265, 0.6047, 0.6064], ["Mg", 0.1542, 0.2149, 0.6982], ["Mg", 0.5132, 0.4456, 0.5576], ["Mg", 0.1273, 0.2736, 0.5014], ["Si", 0.038, 0.2701, 0.8217], ["Mg", 0.6571, 0.4959, 0.9148], ["Mg", 0.6649, 0.9837, 0.8228], ["O", 0.5283, 0.1496, 0.9021], ["Si", 0.8886, 0.8777, 0.4841], ["Mg", 0.9217, 0.509, 0.6807], ["O", 0.7395, 0.2011, 0.4652], ["O", 0.856, 0.4499, 0.553], ["Mg", 0.6611, 0.3586, 0.7525], ["Si", 0.3507, 0.196, 0.5538], ["O", 0.2532, 0.7617, 0.7295], ["O", 0.8667, 0.3745, 0.4318], ["O", 0.5129, 0.3936, 0.8985], ["O", 0.317, 0.1271, 0.7067], ["O", 0.5927, 0.3454, 0.6006], ["O", 0.5167, 0.8021, 0.6224], ["Mg", 0.3343, 0.4633, 0.8911], ["O", 0.086, 0.941, 0.6991], ["O", 0.8997, 0.562, 0.8172], ["O", 0.949, 0.7618, 0.9627], ["O", 0.5663, 0.867, 0.5452], ["O", 0.1302, 0.6351, 0.9904], ["Si", 0.1986, 0.9406, 0.9096], ["O", 0.1709, 0.686, 0.8028], ["O", 0.1328, 0.1363, 0.9834], ["O", 0.014, 0.898, 0.6204], ["O", 0.879, 0.0279, 0.6623], ["Si", 0.0244, 0.0013, 0.6568], ["Mg", 0.1478, 0.2127, 0.5983], ["Mg", 0.9485, 0.9836, 0.8622], ["O", 0.6737, 0.449, 0.8053], ["Mg", 0.6136, 0.0411, 0.5642], ["O", 0.6175, 0.483, 0.7134], ["O", 0.6233, 0.6143, 0.9797], ["O", 0.304, 0.2736, 0.9042], ["Mg", 0.4949, 0.2086, 0.6245], ["O", 0.2663, 0.971, 0.9528], ["O", 0.383, 0.8834, 0.4407], ["O", 0.1092, 0.3725, 0.794]]}, "definitions": "The barrier for holes is the channel's valence edge less the insulator's, and that for electrons is the insulator's conduction edge less the channel's. By our own rule, the glass's valence edge passes over one filled level for every 20 anions, which in oxides usually puts it 0.2 to 0.7 eV under the highest, and with nitrogen can put it further. Its conduction edge passes over up to as many empty levels that are spread over fewer than ten atoms.", "run_times": ["r²SCAN and HSE06 on the channel's crystal in our DFT code (8 atoms): 26 s on 16 vCPUs (Intel Xeon).", "melt, quench and vibrations of the glass with PET-MAD, 6 runs (124 atoms): 2,793 to 3,827 s each on 4 vCPUs (AMD EPYC).", "r²SCAN relaxation of the glass in our DFT code, 6 runs (124 atoms): 147 to 289 s each on 16 vCPUs (AMD EPYC, Intel Xeon).", "levels of the glass in our DFT code, once with HSE06 and twice with dielectric-dependent PBE0, 6 runs (124 atoms): 283 to 440 s each on 16 vCPUs (AMD EPYC, Intel Xeon).", "melt and quench of the insulator on the channel with PET-MAD, 10 runs (242 atoms): 721 to 1,336 s each on 16 vCPUs (AMD EPYC, Intel Xeon).", "r²SCAN relaxation of the stack in our DFT code, 10 runs (242 atoms): 90 to 285 s each on 16 vCPUs (AMD EPYC, Intel Xeon)."]}